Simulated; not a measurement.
{"material": "amorphous As₂₁Sb₁₆Se₅₀Te₁₃", "nominal_atomic_percent": {"As": 21.0, "Sb": 16.0, "Se": 50.0, "Te": 13.0}, "how_its_cells_were_made": "A learned potential (a NEP) cooled 6 melts of about 100 atoms (starting temperature 1200 K) at 0.7 K/ps, under 0.3 GPa, and another, PET-MAD, annealed them. VASP, in r²SCAN+rVV10 without spin, then relaxed each glass's atoms and volume at 0 K. The melts were cooled under a load, which was chosen to bring six trial glasses near their measured densities. So fast a quench leaves more disorder than a real glass has, and the composition may really crystallise or unmix.", "cell": "Number 5 of 6. One cell's values scatter about the glass's.", "atoms_in_the_cell": {"As": 20, "Sb": 16, "Se": 49, "Te": 13}, "structure": {"method": "A learned potential's quench, last relaxed in r²SCAN+rVV10 by our DFT code.", "cubic_cell_side_angstrom": 14.485, "positions_angstrom": {"As": [[8.16, 3.56, 3.56], [1.58, 13.11, 13.64], [1.77, 2.15, 10.97], [3.37, 5.56, 3.45], [14.3, 0.72, 5.07], [6.49, 11.82, 5.03], [3.62, 9.12, 2.62], [9.7, 11.31, 3.25], [7.51, 7.11, 13.06], [1.48, 9.2, 10.57], [8.52, 1.22, 6.96], [13.45, 10.13, 8.37], [14.16, 12.29, 0.61], [4.7, 13.75, 7.64], [10.73, 1.53, 2.73], [9.36, 8.63, 12.54], [10.67, 8.55, 5.54], [11.89, 0.19, 7.85], [10.21, 7.14, 1.53], [9.31, 5.35, 10.81]], "Sb": [[6.85, 10.02, 9.15], [7.55, 2.7, 14.22], [1.79, 1.59, 1.75], [5.69, 1.55, 10.75], [12.57, 2.63, 13.5], [0.94, 5.51, 10.83], [13.34, 10.57, 4.31], [12.36, 7.02, 8.73], [4.68, 12.11, 11.53], [8.25, 6.79, 7.47], [6.37, 12.14, 1.55], [12.57, 10.5, 12.31], [9.76, 1.1, 10.6], [0.29, 4.34, 3.64], [2.41, 2.61, 6.85], [4.8, 4.83, 0.22]], "Se": [[10.87, 6.8, 11.99], [3.43, 0.79, 11.93], [7.22, 7.69, 10.11], [10.71, 1.37, 0.3], [8.85, 12.36, 5.25], [2.93, 13.84, 1.04], [5.37, 2.6, 1.36], [8.17, 2.52, 9.02], [12.7, 7.34, 6.15], [13.97, 8.1, 11.36], [13.41, 11.8, 6.63], [6.33, 13.69, 9.4], [6.91, 10.97, 12.42], [4.98, 7.32, 3.48], [4.85, 4.09, 4.64], [14.09, 10.0, 14.35], [4.28, 10.4, 9.56], [1.6, 7.91, 2.08], [6.32, 8.93, 6.72], [8.32, 1.22, 2.87], [9.14, 6.84, 4.91], [1.12, 9.09, 8.15], [6.71, 10.18, 3.24], [5.58, 13.56, 3.59], [10.77, 1.71, 6.33], [12.25, 12.89, 13.7], [10.55, 3.86, 3.32], [8.93, 12.75, 1.46], [14.34, 5.32, 8.47], [2.95, 3.92, 9.92], [13.97, 0.8, 2.71], [2.24, 0.7, 5.05], [8.29, 6.03, 0.64], [2.9, 7.22, 10.72], [7.88, 3.39, 5.94], [10.1, 9.16, 0.3], [9.91, 3.45, 12.17], [6.01, 4.04, 12.49], [4.73, 1.64, 7.66], [2.55, 13.14, 8.75], [1.68, 5.92, 5.18], [9.99, 13.55, 8.68], [12.11, 2.04, 9.53], [11.84, 12.45, 3.28], [13.13, 6.25, 3.01], [9.79, 8.91, 7.78], [10.41, 5.14, 8.61], [0.41, 1.39, 14.05], [13.85, 3.05, 5.74]], "Te": [[1.19, 11.87, 3.39], [1.09, 0.73, 8.71], [12.66, 0.32, 11.69], [2.21, 7.41, 14.11], [4.15, 7.59, 7.14], [5.15, 5.11, 7.05], [5.86, 9.07, 13.81], [2.99, 10.88, 13.46], [2.67, 10.09, 4.9], [2.05, 4.66, 14.1], [7.2, 0.24, 12.8], [14.03, 11.89, 10.29], [12.41, 5.94, 0.55]]}}, "density": {"method": "The volume that VASP's r²SCAN+rVV10 gave after the learned potential's quench.", "known_error": "It was about 4% under the measured density in 32 chalcogenide glasses and films.", "g_per_cm3": 4.9}, "thermal_conductivity": {"method": "Calculated by the harmonic theory of Allen and Feldman, in r²SCAN+rVV10 without spin, by our plane-wave PAW DFT code. That relaxed the cell's atoms again at its volume, to 0.003 eV/Å, and found its force constants by perturbation theory, at 300 eV and Γ. They were interpolated to 4×4×4 wavevectors, with the long-ranged forces of the Born charges. A mode's diffusivity sums its couplings to the others by the heat flux, and we gave that sum's delta function a Gaussian's standard deviation of 0.34 meV, which is four spacings of the lower half of the modes. The modes have Bose–Einstein statistics, and the structure is frozen at every temperature. Anharmonicity, the long free paths of sound waves, any electrons' heat and a film's interfaces are left out.", "known_error": "It usually reads low, and it failed its check on changes. For about 35 chalcogenide glasses and films at room temperature, it gave a median of about 0.75 of the measured value, and 0.6 to 1.15 for eight in ten. Most bulk selenides read about 0.7, as did Ge₂Sb₂Te₅, the best-measured film, while one laboratory's films and two Te-rich glasses mostly read high. It followed the changes among bulk Ge–Ga–Se glasses, but among like tellurides it did worse than assuming none. Other temperatures are unchecked, and many such glasses soften or crystallise below 600 K.", "cautions": ["Some of these results are doubtful; see the notes after them."], "at_300_k_w_per_m_k": 0.135, "along_x_y_and_z_at_300_k_w_per_m_k": [0.143, 0.13, 0.133], "by_temperature_w_per_m_k": {"100 K": 0.125, "150 K": 0.131, "200 K": 0.133, "250 K": 0.135, "300 K": 0.135, "400 K": 0.136, "500 K": 0.136, "600 K": 0.137}, "notes_on_the_results": {"cautions": ["In this cell, some interpolated modes away from Γ are imaginary, and are left out."]}}, "run_times": ["r²SCAN+rVV10 relaxation, perturbation theory with a field and Allen–Feldman sums in our DFT code (98 atoms): 1,015 s on 16 vCPUs (AMD EPYC)."]}